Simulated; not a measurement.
{"formula": "Tl2PO3", "space_group": "Pbca", "property": "band gap", "method": {"name": "HSE06, without phonons or spin–orbit coupling, but for the values that name the coupling", "program": "dft", "known_error": "In our tests on 150 semiconductors to which it gave 1 to 4 eV, HSE06 missed the measured gap by 0.3 eV on average, and was up to about 1 eV too narrow in ionic ones."}, "notes": ["HSE06's band edges were sought on its k-mesh, at points where the ground state's bands lie at or near their edges, and where its own levels pointed to a narrower gap. So a place that symmetry doesn't fix is usually taken from those bands, and is only rough.", "The change that spin–orbit coupling makes to the gap is from HSE06 made self-consistent with it.", "HSE06's band edges weren't searched for again with the coupling, so its gap with that may really be narrower.", "In our tests on 16 gaps under 4 eV, HSE06 with the coupling was 0.2 eV narrower than measured on average, and it can be 1 eV narrower in an ionic crystal.", "Coordinates of k are in the reciprocal axes of the conventional cell."], "caution": "The crystal's structure or ground state is in some doubt; see the notes after the results.", "values": {"band_gap_eV": 3.45, "gap_type": "indirect", "valence_top_at": "near k = (0, 0.33, 0)", "conduction_bottom_at": "near k = (0.25, 0, 0)", "least_direct_gap_eV": 3.62, "least_direct_gap_at": "near k = (0.14, 0.03, 0.09)", "band_gap_with_spin_orbit_eV": 3.32, "least_direct_gap_with_spin_orbit_eV": 3.47}, "structure": {"cell": {"a": 5.424, "b": 13.197, "c": 12.608}, "sites": [["Tl", "8c", -0.0006, 0.0753, 0.1501], ["Tl", "8c", 0.061, 0.2177, 0.8593], ["P", "8c", 0.0232, 0.0643, 0.5548], ["O", "8c", 0.0905, 0.5336, 0.839], ["O", "8c", 0.1068, 0.6572, 0.9928], ["O", "8c", 0.1937, 0.5789, 0.5598]], "relaxed_in": "r²SCAN", "starting_structure": "a calculated one from the Materials Project"}, "ground_state": {"method": "r²SCAN", "program": "dft", "energy_above_hull_meV_per_atom": 35, "band_gap_eV": 2.93, "band_gap_with_spin_orbit_eV": 2.78, "magnetic_order": "none"}, "notes_on_the_results": {"notes": ["The remaining notes are on the crystal's structure and ground state.", "The ground state's band edges weren't searched for again with spin–orbit coupling, so its gap with that may be too wide."]}, "run_times": {"this_property": ["HSE06 single point with band energies (48 atoms, 8 k-points, bands at 7 k-points): 81 s on 32 vCPUs (AMD EPYC).", "HSE06 single point with band energies (48 atoms, 4 k-points, bands at 3 k-points): 48 s on 16 vCPUs (AMD EPYC).", "HSE06+SOC single point with band energies (48 atoms, 4 k-points, bands at 3 k-points): 4.1 min on 32 vCPUs (AMD EPYC).", "Together these used 3.1 vCPU-hours."]}}